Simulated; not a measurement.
{"formula": "YPt2Al2", "space_group": "P4/nmm", "property": "plasma frequency and Fermi velocity", "method": {"name": "r²SCAN", "program": "The DFT code and BoltzTraP2 26.3.1", "known_error": "In our tests on 28 metals, its plasma frequencies missed the measured ones by 13% in the median and were mostly too high, most of all in the magnets Fe and FeSn, at 1.7 and 2.6 times the measured."}, "notes": ["BoltzTraP2 interpolated the bands from 720 irreducible k-points. The sums over the Fermi surface are at 300 K, without spin–orbit coupling. The plasma frequency is Drude's, unscreened. All electrons are taken to have one mean free path λ, which isn't calculated. Correlations that make electrons heavier are left out."], "values": {"plasma_frequency_eV": 4.05, "rms_fermi_velocity_1e5_m_per_s": 4.29, "resistivity_times_mean_free_path_1e-16_ohm_m2": 14.7, "lowest_plasma_frequency_eV": 2.6, "highest_plasma_frequency_eV": 4.61, "resistivity_times_mean_free_path_along_best_axis_1e-16_ohm_m2": 11.4, "resistivity_times_mean_free_path_along_worst_axis_1e-16_ohm_m2": 34.4}, "structure": {"origin_choice": 2, "cell": {"a": 4.143, "c": 10.592}, "sites": [["Y", "2c", 0.25, 0.25, 0.2539], ["Pt", "2a", 0.75, 0.25, 0], ["Pt", "2c", 0.25, 0.25, 0.6374], ["Al", "2b", 0.75, 0.25, 0.5], ["Al", "2c", 0.25, 0.25, 0.8683]], "relaxed_in": "r²SCAN", "starting_structure": "a calculated one from the Alexandria database"}, "ground_state": {"method": "r²SCAN", "program": "dft", "energy_above_hull_meV_per_atom": 8, "magnetic_order": "none"}, "notes_on_the_results": {"notes": ["The plasma frequency is 4.61 eV in the ab plane and 2.60 along c, with a root mean square of 4.05. On their own k-mesh, these sums have 0.62 states per eV and atom at the Fermi level.", "The resistivity times λ is 11.4 × 10⁻¹⁶ Ω m² in the ab plane and 34.4 along c, with a harmonic mean of 14.7."]}, "run_times": {"this_property": ["r²SCAN single point with band energies (10 atoms, 256 k-points, bands at 50 k-points): 13 s on 4 vCPUs (AMD EPYC).", "r²SCAN single point with band energies, 6 runs (10 atoms, 256 k-points): from 9 s (bands at 126 k-points) to 14 s (bands at 320 k-points) on 16 vCPUs (AMD EPYC), summing to 68 s.", "BoltzTraP2, band interpolation and Boltzmann transport, 4 runs (10 atoms, 9 bands): from 8 s (50 irreducible k-points) to 12 s (720 irreducible k-points) on 4 vCPUs (AMD EPYC), summing to 38 s.", "Together these used 22 vCPU-minutes."]}}